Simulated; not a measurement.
{"material": "amorphous SiO₂/largely crystalline HfO₂ with an oxide layer of Gd, at 10.9×10¹⁴ cations/cm²", "family": "thinner and thicker dipole layers between amorphous silica and largely crystalline hafnia", "design": {"dopant": "Gd", "codopant": null, "share": 50, "cations": 12}, "added_cations_1e14_per_cm2": {"Gd": 10.88}, "method": "Learned potentials made this structure. NEP89 quenched the two films, and PET-MAD relaxed them, and then, with every mass set to 25 u, melted the middle of the stack at 5000 K, held it at 3200 K for 4.5 ps, cooled it to 1400 K in 9 ps and then to 100 K, and relaxed it. r²SCAN in VASP at 420 eV (PAW, Γ point, dipole correction) then relaxed it for up to 12 steps, towards 0.12 eV/Å. Atoms tagged 0 stayed where the potentials put them, and those tagged 2 moved as one body. A threshold shift is the vacuum step of a blank, which is the same stack with a layer of HfO₂, less this stack's. The learned potential is poor for open 4f shells, so it melted Y in place of Gd, and only the DFT relaxation tells the two apart. There Gd is trivalent, with its 4f electrons held in the core, so their levels are left out of the gap. Our DFT code has no PAW file of Eu, Gd or Yb with 4f in the core, so VASP calculated these cells. The undoped ones are our DFT code's. The blank's layer has as many cations as this one. What HSE06 adds to the blank is taken from a blank with eight. No cell was tested for whether bonds still join the silica to the hafnia.", "check_against_measurements": "At this dose the method failed its check. With La, Al and Y, mean shifts from the blank were 0.37 V off, where predicting no shift gives 0.29, though the three came out in the measured order. From the stack with no layer, which wasn't the check's zero, they were 0.20 V off. The measured values were interpolated or scaled from other doses, and the other elements and quantities are unchecked at this one. Measured with Gd alone, in other stacks: about −0.35 V from a cap of unknown dose, though +0.11 V without the gate's silicon overlayer (Caraveo-Frescas et al., Applied Physics Letters, 2012).", "limits": "There is no silicon channel, gate metal or fixed charge, and the layer was put at the interface by hand. The potentials have no explicit long-range electrostatics. PET-MAD's energies favour large dipoles more than r²SCAN's do, so it probably exaggerates differences between layers. The slab's free faces can set its gap. The melt's height is fixed by an assumed volume for each oxide, which the added thickness mostly repeats.", "note": "This is one small glass. Its step scatters from glass to glass by 0.6 to 1.2 V, depending on the layer, so only the mean of many is a prediction. A state's shares are of its weight inside VASP's PAW spheres, and another division would give other shares.", "zero_of_the_shifts": "The blank only adds HfO₂ to HfO₂, which should shift nothing, yet its vacuum step lies 0.41 ± 0.05 V from that of the stack with no layer, for an unknown cause. So the zero of these shifts is unsure by about that much, and those from the blank were mostly more negative than the measured ones.", "threshold_shift_of_all_cells_V": {"mean": -0.701, "standard_error": 0.078, "cells": 128, "mean_from_the_stack_with_no_layer": -0.291}, "r2SCAN": {"vacuum_step_hafnia_less_silica_eV": -1.354, "slab_gap_eV": 4.075, "highest_filled_state_shares": {"Si": 0.0, "O": 0.86, "Hf": 0.0, "Gd": 0.14}, "lowest_empty_state_shares": {"Si": 0.0, "O": 0.14, "Hf": 0.86, "Gd": 0.0}, "threshold_shift_V": -1.229, "largest_force_left_eV_per_angstrom": 0.109, "dopants": {"Gd": {"effective_coordination_number": 5.62, "oxygen_bond_angstrom": 2.311, "share_of_its_oxygens_on_Si": 0.46, "share_of_its_oxygens_on_Hf": 0.46}}, "Si_O_Si_bridges": 39, "oxygens_on_one_Si": 18, "O_O_bonds": 0}, "structure_from_the_learned_potentials": {"cell_angstrom": [10.5, 10.5, 31.0], "elements": "Si O O O O O Si O O O O O Si Si O Si O O O Si O O O Si O Si Si Si O O Si Si O Si Si Si O O O Si Si O Si O O Si O O O O O Si O Si O O O O Si O Si O Si O O O O O O O O O O O O O O O Hf Hf O O O O O Hf Hf Hf Hf O O O O O O O Hf O Hf Hf O Hf O Hf Hf O O O O O Hf O O O O O O Hf O O O Hf O O Hf Hf O Hf O O Hf O Hf Hf O Hf O O O O O O Hf Hf Gd O Gd O O O O Gd Gd Gd O O Gd Gd O O Gd O O O Gd O Gd Gd Gd O O O O O", "tags": "110111110011111110000100100001110110001000001000001010101010001011100111111222121221212111212211212222212221112112122112121111122212212211122211111111111111111111111111111111", "positions_angstrom": [[9.91, 1.148, 12.042], [9.934, 5.024, 11.223], [5.498, 1.942, 7.998], [8.551, 7.25, 11.629], [9.731, 10.052, 12.326], [3.712, 7.383, 10.367], [2.447, 6.672, 9.66], [10.222, 7.112, 15.851], [8.62, 5.064, 6.898], [3.021, 6.167, 8.205], [2.567, 2.546, 14.536], [7.287, 4.861, 11.449], [4.857, 8.436, 10.741], [6.842, 4.609, 12.979], [0.774, 6.414, 13.084], [5.217, 4.242, 17.565], [6.302, 2.997, 13.226], [2.45, 4.68, 5.996], [6.457, 4.384, 8.227], [3.416, 8.642, 6.459], [3.221, 0.674, 7.638], [8.352, 5.914, 9.347], [1.993, 8.897, 7.255], [6.089, 3.212, 7.176], [3.053, 9.294, 17.995], [8.752, 9.887, 7.52], [2.376, 6.126, 6.69], [6.188, 8.374, 8.01], [5.011, 3.895, 6.172], [4.005, 1.815, 10.132], [0.865, 5.301, 11.924], [4.621, 0.83, 11.275], [9.232, 0.253, 6.221], [8.54, 5.798, 10.946], [2.538, 9.252, 16.42], [0.744, 7.982, 7.782], [3.233, 3.182, 7.991], [9.786, 8.64, 7.693], [1.152, 7.619, 9.318], [7.53, 5.58, 8.014], [8.826, 3.444, 6.8], [0.48, 1.343, 7.838], [0.002, 1.269, 6.279], [3.533, 9.895, 5.429], [1.945, 5.594, 10.728], [3.462, 3.5, 6.392], [7.404, 2.807, 6.328], [4.726, 8.61, 7.393], [8.807, 0.345, 8.84], [3.287, 2.171, 5.485], [1.086, 9.898, 16.066], [3.953, 1.818, 8.54], [0.549, 1.627, 13.19], [2.821, 0.724, 6.032], [1.43, 3.93, 12.558], [9.991, 2.781, 5.872], [6.274, 0.878, 11.505], [9.069, 2.975, 8.342], [6.999, 1.557, 12.847], [6.768, 6.92, 7.592], [9.789, 1.638, 8.899], [0.836, 6.633, 6.852], [1.162, 3.079, 13.903], [7.237, 9.408, 7.346], [5.463, 8.216, 12.223], [10.266, 1.627, 10.486], [8.514, 1.906, 12.398], [3.229, 7.18, 5.778], [1.272, 0.677, 5.518], [4.196, 9.901, 10.651], [6.962, 0.402, 13.979], [6.1, 8.449, 9.647], [8.845, 7.313, 19.787], [6.16, 7.288, 19.259], [9.23, 1.97, 21.671], [10.044, 5.503, 25.522], [1.987, 5.508, 25.561], [7.555, 3.76, 23.753], [2.481, 2.012, 20.105], [0.839, 0.253, 25.142], [1.097, 3.385, 20.324], [10.082, 3.752, 23.564], [1.988, 9.002, 25.561], [6.161, 5.538, 21.15], [4.789, 5.514, 25.503], [10.045, 10.479, 21.495], [3.42, 9.007, 24.026], [10.055, 4.014, 21.421], [9.935, 7.374, 17.873], [3.637, 8.98, 21.861], [4.79, 2.014, 25.504], [0.733, 5.758, 21.12], [10.081, 7.254, 23.565], [4.83, 7.259, 23.544], [6.269, 2.2, 21.395], [5.898, 4.94, 16.25], [8.672, 5.51, 24.049], [8.848, 8.953, 22.028], [8.672, 2.01, 24.049], [0.84, 7.255, 25.143], [7.557, 7.262, 23.753], [6.08, 0.262, 25.136], [4.789, 9.012, 25.5], [2.347, 9.13, 20.078], [0.841, 3.754, 25.144], [2.301, 0.254, 23.743], [4.829, 3.758, 23.548], [3.446, 7.379, 19.819], [8.754, 10.474, 19.958], [3.699, 5.526, 21.844], [6.082, 3.761, 25.136], [3.999, 5.302, 17.94], [8.047, 4.887, 13.981], [7.229, 5.512, 25.566], [3.644, 1.959, 21.926], [2.304, 3.758, 23.746], [10.044, 9.011, 25.521], [7.179, 9.207, 19.18], [6.302, 4.081, 18.786], [1.991, 2.004, 25.561], [5.756, 7.701, 15.538], [6.082, 7.262, 25.133], [6.345, 0.685, 19.391], [1.08, 0.492, 20.283], [4.924, 7.304, 21.28], [7.522, 5.629, 19.502], [9.04, 1.778, 18.157], [3.421, 2.007, 24.029], [7.232, 2.014, 25.571], [7.553, 0.264, 23.754], [5.042, 3.852, 21.436], [7.229, 9.013, 25.567], [3.42, 5.509, 24.029], [5.192, 0.406, 21.393], [2.301, 7.257, 23.742], [8.671, 9.013, 24.047], [0.922, 5.964, 18.066], [8.83, 5.588, 21.983], [5.842, 9.454, 17.641], [4.828, 0.26, 23.548], [10.049, 2.004, 25.517], [10.08, 0.251, 23.562], [9.984, 7.27, 21.488], [7.973, 1.938, 19.762], [4.473, 3.75, 14.706], [0.374, 3.831, 15.057], [0.107, 8.243, 13.889], [2.276, 8.771, 13.616], [3.675, 10.288, 15.78], [3.815, 3.539, 19.882], [2.241, 1.542, 18.18], [4.367, 0.752, 17.781], [2.38, 5.322, 19.685], [2.52, 0.377, 13.944], [4.726, 2.805, 16.932], [0.878, 8.776, 21.47], [4.62, 7.454, 17.562], [7.623, 6.227, 15.516], [3.771, 0.258, 19.964], [0.634, 8.778, 18.791], [4.064, 7.236, 14.008], [5.487, 5.382, 13.429], [8.236, 8.306, 14.324], [8.638, 3.949, 20.0], [7.067, 9.491, 15.741], [3.18, 5.403, 14.767], [0.208, 0.416, 18.019], [1.339, 5.588, 15.888], [7.634, 8.984, 12.333], [8.499, 9.018, 17.506], [8.285, 6.045, 17.648], [2.836, 7.687, 16.063], [6.121, 9.096, 21.079], [4.01, 1.144, 12.692]]}, "structure_after_r2SCAN": {"cell_angstrom": [10.5, 10.5, 31.0], "elements": "Si O O O O O Si O O O O O Si Si O Si O O O Si O O O Si O Si Si Si O O Si Si O Si Si Si O O O Si Si O Si O O Si O O O O O Si O Si O O O O Si O Si O Si O O O O O O O O O O O O O O O Hf Hf O O O O O Hf Hf Hf Hf O O O O O O O Hf O Hf Hf O Hf O Hf Hf O O O O O Hf O O O O O O Hf O O O Hf O O Hf Hf O Hf O O Hf O Hf Hf O Hf O O O O O O Hf Hf Gd O Gd O O O O Gd Gd Gd O O Gd Gd O O Gd O O O Gd O Gd Gd Gd O O O O O", "tags": "110111110011111110000100100001110110001000001000001010101010001011100111111222121221212111212211212222212221112112122112121111122212212211122211111111111111111111111111111111", "positions_angstrom": [[9.825, 1.064, 11.884], [9.934, 4.868, 11.104], [5.498, 1.942, 7.998], [8.783, 7.201, 11.604], [9.594, 9.977, 12.054], [3.646, 7.363, 10.365], [2.405, 6.62, 9.654], [9.859, 6.978, 15.505], [8.62, 5.064, 6.898], [3.021, 6.167, 8.205], [2.398, 2.285, 14.426], [7.248, 4.944, 11.224], [4.745, 8.463, 10.692], [6.739, 4.577, 12.712], [0.737, 6.104, 13.088], [4.98, 4.137, 17.259], [6.232, 2.969, 12.874], [2.45, 4.68, 5.996], [6.457, 4.384, 8.227], [3.416, 8.642, 6.459], [3.221, 0.674, 7.638], [8.429, 6.004, 9.276], [1.993, 8.897, 7.255], [6.089, 3.212, 7.176], [2.671, 9.187, 17.592], [8.752, 9.887, 7.52], [2.376, 6.126, 6.69], [6.188, 8.374, 8.01], [5.011, 3.895, 6.172], [3.966, 1.858, 10.126], [0.855, 5.076, 11.85], [4.609, 0.834, 11.2], [9.232, 0.253, 6.221], [8.616, 5.773, 10.863], [2.203, 9.076, 16.018], [0.744, 7.982, 7.782], [3.233, 3.182, 7.991], [9.786, 8.64, 7.693], [1.124, 7.582, 9.32], [7.53, 5.58, 8.014], [8.826, 3.444, 6.8], [0.48, 1.343, 7.838], [0.002, 1.269, 6.279], [3.533, 9.895, 5.429], [1.945, 5.51, 10.706], [3.462, 3.5, 6.392], [7.404, 2.807, 6.328], [4.726, 8.61, 7.393], [8.807, 0.345, 8.84], [3.287, 2.171, 5.485], [0.778, 9.716, 15.582], [3.953, 1.818, 8.54], [0.422, 1.431, 13.058], [2.821, 0.724, 6.032], [1.403, 3.662, 12.393], [9.991, 2.781, 5.872], [6.262, 0.806, 11.261], [9.069, 2.975, 8.342], [6.958, 1.536, 12.6], [6.768, 6.92, 7.592], [9.789, 1.638, 8.899], [0.836, 6.633, 6.852], [1.04, 2.849, 13.761], [7.237, 9.408, 7.346], [5.354, 8.246, 12.158], [10.335, 1.622, 10.428], [8.467, 1.894, 12.171], [3.229, 7.18, 5.778], [1.272, 0.677, 5.518], [4.061, 9.923, 10.602], [6.894, 0.406, 13.731], [6.049, 8.479, 9.652], [8.474, 7.347, 19.4], [5.853, 7.201, 18.955], [8.879, 1.926, 21.22], [9.688, 5.473, 25.026], [1.631, 5.478, 25.065], [7.2, 3.73, 23.257], [2.133, 1.931, 19.616], [0.483, 0.223, 24.646], [0.774, 3.303, 19.94], [9.726, 3.722, 23.068], [1.633, 8.972, 25.065], [5.801, 5.486, 20.82], [4.433, 5.484, 25.007], [9.707, 10.457, 21.026], [3.064, 8.977, 23.53], [9.727, 3.966, 20.96], [9.612, 7.253, 17.5], [3.285, 8.94, 21.404], [4.435, 1.984, 25.008], [0.36, 5.708, 20.682], [9.725, 7.224, 23.069], [4.474, 7.229, 23.048], [5.921, 2.163, 20.974], [5.722, 4.771, 15.952], [8.316, 5.48, 23.553], [8.509, 8.933, 21.548], [8.316, 1.98, 23.552], [0.484, 7.225, 24.647], [7.202, 7.232, 23.257], [5.724, 0.232, 24.64], [4.433, 8.982, 25.004], [2.011, 9.074, 19.658], [0.485, 3.724, 24.647], [1.945, 0.224, 23.247], [4.473, 3.728, 23.052], [3.122, 7.336, 19.404], [8.454, 10.451, 19.478], [3.339, 5.461, 21.37], [5.726, 3.731, 24.64], [3.756, 5.204, 17.569], [7.946, 4.823, 13.715], [6.873, 5.482, 25.07], [3.297, 1.914, 21.45], [1.948, 3.728, 23.25], [9.689, 8.981, 25.024], [6.892, 9.115, 18.841], [5.987, 3.997, 18.561], [1.635, 1.974, 25.065], [5.47, 7.577, 15.239], [5.726, 7.232, 24.637], [6.015, 0.609, 19.026], [0.741, 0.429, 19.825], [4.595, 7.257, 20.841], [7.249, 5.584, 19.29], [8.603, 1.715, 17.665], [3.065, 1.977, 23.533], [6.876, 1.984, 25.075], [7.198, 0.234, 23.258], [4.698, 3.78, 20.948], [6.873, 8.983, 25.071], [3.064, 5.479, 23.532], [4.854, 0.378, 20.931], [1.945, 7.227, 23.245], [8.316, 8.983, 23.551], [0.596, 5.89, 17.689], [8.443, 5.572, 21.441], [5.548, 9.336, 17.341], [4.472, 0.23, 23.051], [9.693, 1.974, 25.021], [9.724, 0.221, 23.066], [9.681, 7.266, 21.027], [7.617, 1.908, 19.297], [4.327, 3.516, 14.378], [0.142, 3.612, 14.804], [-0.149, 8.048, 13.515], [2.073, 8.572, 13.153], [3.424, 10.026, 15.382], [3.475, 3.427, 19.404], [1.877, 1.456, 17.712], [4.035, 0.646, 17.358], [2.062, 5.247, 19.278], [2.381, 0.166, 13.525], [4.522, 2.69, 16.621], [0.542, 8.759, 21.051], [4.316, 7.363, 17.218], [7.376, 6.152, 15.253], [3.415, 0.197, 19.519], [0.288, 8.658, 18.423], [3.823, 7.048, 13.696], [5.365, 5.311, 13.14], [7.961, 8.248, 14.016], [8.356, 3.865, 19.539], [6.765, 9.422, 15.415], [3.031, 5.166, 14.5], [-0.219, 0.293, 17.57], [1.078, 5.453, 15.506], [7.527, 8.939, 12.022], [8.216, 8.947, 17.129], [7.99, 5.938, 17.403], [2.492, 7.509, 15.684], [5.77, 9.058, 20.682], [4.105, 1.17, 12.66]]}, "run_times": ["melt and quench of 2 cells with the learned potential PET-MAD, 64 runs (174 atoms): 2,160 to 6,438 s each on 4 vCPUs (AMD EPYC, Intel Xeon).", "r²SCAN relaxation in VASP, 128 runs (174 atoms): 1,332 to 7,507 s each on 16 vCPUs (AMD EPYC, Intel Xeon).", "HSE06 single point in VASP, 4 runs (174 atoms): 1,498 to 1,744 s each on 16 vCPUs (AMD EPYC)."]}